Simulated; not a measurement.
{"formula": "Hf3Cu4Ge2", "space_group": "P-62m", "property": "orbital make-up of the electronic states", "method": {"name": "r²SCAN, with Löwdin's projections of the states", "program": "our DFT code", "known_error": "In our tests on 61 crystals, our DFT code and VASP agreed within 0.05 eV on a centre and 1 point on a share nine times in ten, but another choice of orbitals often changes a share by 10 to 60% of itself, and typically moves a centre by 0.1 eV, or by 0.3 for an early metal's d and 0.7 for a metal's p."}, "notes": ["Our DFT code projects the states on free atoms' orbitals, made orthogonal by Löwdin's method, and our own script averages over energy, so counts and shares are approximate.", "A shell's centre is the mean energy of the middle 80% of its filled states, over all its element's atoms, and its marks are the means around their 10% and 90% points. Its count includes its share of the bonds, so a formally empty shell has one too.", "Energies are from the Fermi level, and states are counted down to −12 eV, or −17 for Hf 5d, Ge 4s and Ge 4p. A shell may have gaps between its marks, so its centre is a mean and needn't be a level. Weight in a distant band can pull a mark far out, and the centre too.", "Densities of states are of both spins, and are converged to about 5%, except beside narrow peaks and in dips. Those at the Fermi level are averaged over about 0.1 eV, so beside a steep edge they take in its tail.", "The rest of the states lies in shells that aren't named, such as most elements' outer s, or in no orbital, as between the atoms. Most metals' empty p shells aren't projected on, so their neighbours' counts and shares take in part of that weight.", "These states are calculated without spin–orbit coupling, which would split Hf 5d."], "values": {"filled_shells": {"Hf 5d": {"electrons_per_atom": 3.2, "centre_eV": -2.75, "lower_mark_eV": -6.8, "upper_mark_eV": -0.6}, "Cu 3d": {"electrons_per_atom": 9.7, "centre_eV": -3.53, "lower_mark_eV": -4.6, "upper_mark_eV": -2.3}, "Ge 4s": {"electrons_per_atom": 1.3, "centre_eV": -9.77, "lower_mark_eV": -11.1, "upper_mark_eV": -5.1}, "Ge 4p": {"electrons_per_atom": 3.3, "centre_eV": -3.72, "lower_mark_eV": -6.2, "upper_mark_eV": -1.3}}, "states_at_the_fermi_level_per_eV_per_atom": 0.32, "mean_states_per_eV_per_atom_in_ranges_from_the_fermi_level": {"−1.5 to 0 eV": 0.47, "−0.3 to 0 eV": 0.24, "0 to 0.3 eV": 0.33, "0 to 1.5 eV": 0.5}, "shares_at_the_fermi_level_percent": {"Hf 5d": 64, "Cu 3d": 14, "Ge 4p": 7, "Ge 4s": 1, "the rest": 15}, "states_at_the_fermi_level_per_eV_per_atom_of_its_element": {"Hf 5d": 0.62, "Cu 3d": 0.098, "Ge 4s": 0.008, "Ge 4p": 0.11}}, "structure": {"cell": {"a": 6.338, "c": 3.981}, "sites": [["Hf", "3f", 0.4102, 0, 0], ["Cu", "1a", 0, 0, 0], ["Cu", "3g", 0.7607, 0, 0.5], ["Ge", "2d", "1/3", "2/3", 0.5]], "relaxed_in": "r²SCAN", "starting_structure": "a calculated one from the Materials Project"}, "ground_state": {"method": "r²SCAN", "program": "our DFT code", "energy_above_hull_meV_per_atom": 0, "magnetic_order": "none"}, "notes_on_the_results": {"notes": ["Within 1.5 eV of the Fermi level the density of states, per eV and atom and averaged over about 0.1 eV, is highest (0.95) at +1.25 eV. Within 1.5 eV of the Fermi level it is lowest (0.22) at −0.20 eV."]}, "run_times": {"this_property": ["Our DFT code, r²SCAN single point with density of states (9 atoms, 441 k-points, 2,448-point k-mesh for the density of states): 30 s on 16 vCPUs (AMD EPYC)."]}}